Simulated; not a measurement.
{"step": "Al(C2H5)2(Cp)* → Al(C2H5)2* + (Cp)*", "abbreviations": {"Cp": "cyclopentadienyl, C5H5"}, "face": "Al₃Ti(110)", "about": "Part of a network of reactions for the thermal atomic layer deposition of Al3Ti on itself. The slab was cut from the crystal at rev-vdW-DF2's lattice (a = 3.833, c = 8.610 Å), and is 8.1 Å thick, with its lowest 57% of atoms held and Al outermost. In rev-vdW-DF2 it had the lowest surface energy of 23 endings of 9 low-index faces that aren't polar, each in its smallest cell, at chemical potentials midway between those of the film's equilibria with its two neighbouring solids. In rev-vdW-DF2's tests of this slab with Cl, CO and an adatom, a finer k-mesh than the energies' moved an energy of adsorption by up to 0.03 eV (1.9%), a wider cell (where the site was the same) by 0.007 eV (0.5%), and more held layers by 0.07 eV (4.5%), where the percentages are of those energies' mean size.", "method": "Plane-wave PAW DFT in our DFT code. rev-vdW-DF2 made the structures and vibrations, from starts that learned potentials proposed, and r²SCAN+rVV10, optB88-vdW and RPBE are single points on those structures. optB88-vdW is close kin to rev-vdW-DF2, so their agreement shows little, and RPBE has no dispersion, so it binds large fragments too weakly. A star marks what is adsorbed. Each fragment is alone in its cell on a clean face, where a film that grows is crowded and rough. Energies are electronic, with no zero-point energy unless they say so. The slab is Al88Ti24, with its lowest 64 atoms held, in a cell of 1.87 nm² by 27.5 Å, with a dipole correction. Its k-mesh is 2×2 shifted for structures and 2×2 shifted for energies, which are extrapolated from a Gaussian smearing of 0.2 eV. Each energy had a search for lower electronic states. rev-vdW-DF2's also tested for a magnet, and the other methods have spin only where it found one. Wavenumbers are with the slab held still, so by the reduced mass the stretch of a bond to one of its atoms is too low, by up to about half where that atom is much the lighter. Reactants and products are each at their lowest found, and apart, from runs that aren't among those timed here. Free molecules and solids were relaxed in rev-vdW-DF2 too, in cells and meshes of their own, and each method has one cutoff for them and the slab. Atoms count as bonded within 1.22 times the sum of their covalent radii plus 0.1 Å, and hollows of different stacking aren't told apart.", "search": "The learned potential PET-MAD began 32 scans, and refined the lowest, which it also tried at 24 other places. Another learned potential climbed from 32 copies of the lowest tops. A second search began from a low pose of Al(C2H5)2(Cp)* that DFT had relaxed. DFT tried 3 of the lowest paths, and a lower one may exist. Moves between sites and conformers are taken to be faster than the step. One calculator jumped between all these structures, which is the likely cause of any warning on its trajectory's energy.", "known_errors": ["Against 15 barriers of small molecules on Ru, Rh, Ir and NiAl, derived from measurements (three are those of functionals that match molecular beams, one of them RPBE), the mean absolute error was 0.41 eV (46% of the mean size) in rev-vdW-DF2, 0.50 (55%) in r²SCAN+rVV10, 0.35 (39%) in optB88-vdW and 0.16 (18%) in RPBE. On average rev-vdW-DF2 put the 7 from the gas 0.56 eV (77%) too low, the 5 splittings on the surface 0.29 eV (31%) too low and the 3 recombinations 0.28 eV (22%) too high. In rev-vdW-DF2, 29 differences between them of over 0.2 eV (0.87 on average) were 58% off, and 86% had the right sign. So rev-vdW-DF2 missed our pass mark (0.2 eV and 25%, with differences under 50% off and 85% right in sign). RPBE met it. Trends between faces are barely tested. No measured case had a halogen, a precursor or a large ligand, or was on Mo or a silicide.", "In all 26 whole reactions that were checked against tabulated enthalpies (of metal halides, carbonyls and RuO₄), all four methods put the way from the gaseous precursor to the film too far uphill, by a mean 1.6 to 1.9 eV a molecule (47% to 57% of the mean size). Their spread doesn't show this error, and how it's shared among the steps is unknown.", "A random 162 steps were searched again on PET-MAD alone, about three times as hard and from another seed. In rev-vdW-DF2 its top was over 0.1 eV lower (about 14% of a typical barrier) in 24, and that much higher in 11. Only 10 of the lower ones were converged saddles that lead to the products, and those were at most 0.5 eV lower.", "As a test of the program alone, VASP made r²SCAN+rVV10 single points on the same structures for 1099 steps of smaller fragments without spin. Its barriers differed from our DFT code's by a mean 0.004 eV (0.6% of their mean size), and by at most 0.03."], "outcome": "The top is a saddle that was converged on DFT's forces, with a negative curvature along its mode. DFT relaxations from its two sides gave the structures before and after it. Those could stop at 0.05 eV/Å, so either may be a shelf and no true minimum. It's the highest point of a path of several stages, not all of which DFT followed. The reactants are still whole on both sides of this saddle, so it only changes how they're bound. ", "top_above_the_reactants_eV": {"rev-vdW-DF2": 0.56, "r²SCAN+rVV10": 0.67, "optB88-vdW": 0.46, "RPBE": 0.32, "range": "0.35 eV, 70% of their mean size (0.21 eV without RPBE)"}, "top_above_the_free_molecule_eV": {"rev-vdW-DF2": -0.55, "r²SCAN+rVV10": -0.45, "optB88-vdW": -0.66, "RPBE": 0.63, "range": "1.29 eV, 225% of their mean size (0.21 eV without RPBE)", "signs": "differ, but only by RPBE's"}, "reaction_energy_eV": {"rev-vdW-DF2": -0.44, "r²SCAN+rVV10": -0.45, "optB88-vdW": -0.45, "RPBE": -0.66, "range": "0.22 eV, 44% of their mean size (0.01 eV without RPBE)", "signs": "agree"}, "rates": {"about": "By transition-state theory, at kT/h over the highest in free energy of the top and the two sides, with no tunnelling, diffusion or count of equivalent paths. Where two fragments meet, a constant is per site, and is to be multiplied by both coverages. The adsorbate's atoms vibrate harmonically on a rigid slab, with imaginary modes and those under 50 cm⁻¹ raised to that, which understates the entropy of what is loosely bound.", "°C": [200, 300, 400], "forward": {"rev-vdW-DF2_zero_point_change_to_the_top_eV": -0.03, "rev-vdW-DF2_prefactor_over_the_top_at_300_°C_per_s": "2.8e+13", "log10_rate_constant_per_s": {"rev-vdW-DF2": [7.8, 8.8, 9.5], "r²SCAN+rVV10": [6.6, 7.8, 8.7], "optB88-vdW": [8.9, 9.7, 10.3], "RPBE": [10.3, 10.9, 11.3], "range": [3.7, 3.1, 2.6], "range_without_RPBE": [2.3, 1.9, 1.6]}}, "backward": {"rev-vdW-DF2_zero_point_change_to_the_top_eV": -0.01, "rev-vdW-DF2_prefactor_over_the_top_at_300_°C_per_s": "2.5e+12", "log10_rate_constant_per_s": {"rev-vdW-DF2": [1.8, 3.6, 4.9], "r²SCAN+rVV10": [0.6, 2.6, 4.1], "optB88-vdW": [2.8, 4.5, 5.7], "RPBE": [2.0, 3.8, 5.1], "range": [2.2, 1.9, 1.6], "range_without_RPBE": [2.2, 1.9, 1.6]}}, "from_the_gas": {"about": "Of an ideal gas that is trapped at every collision, and then either leaves or takes this step, on 15 sites a nm².", "collisions_per_site_and_s_at_10_Pa": [6600.0, 6000.0, 5500.0], "log10_chance_per_collision": {"rev-vdW-DF2": [-0.1, -0.6, -1.1], "r²SCAN+rVV10": [-0.7, -1.3, -1.8], "optB88-vdW": [0.0, -0.1, -0.4], "RPBE": [-12.1, -10.8, -9.9], "range": [12.1, 10.7, 9.5], "range_without_RPBE": [0.7, 1.2, 1.4]}}}, "in_rev-vdW-DF2": {"apart": {"Al(C2H5)2(Cp)*": "Al to 2 Al and 1 Ti; C to 1 Al (×2)", "Al(C2H5)2*": "Al to 4 Al and 1 Ti", "(Cp)*": "C to 1 Al (×2)"}, "along_the_path": {"before": {"eV_against_the_top_on_the_structures_mesh": -0.19, "parting_Al1–C22_Å": 2.25, "bonded": "no bond to the slab"}, "top": {"eV_against_the_top_on_the_structures_mesh": 0.0, "parting_Al1–C22_Å": 2.15, "bonded": "Al to 2 Al"}, "after": {"eV_against_the_top_on_the_structures_mesh": -0.23, "parting_Al1–C22_Å": 2.24, "bonded": "Al to 2 Al; C to 1 Al"}}, "at_the_top": {"bonds_to_the_slab_Å": {"Al1–Al(s)": [2.9, 3.16]}, "own_bonds_Å": {"Al1–C2": 2.0, "C2–C5": 1.53, "Al1–C9": 1.99, "C9–C12": 1.53, "C16–C18": 1.42, "C18–C20": 1.39, "Al1–C22": 2.15, "C20–C22": 1.43, "C16–C24": 1.41, "C22–C24": 1.45}, "bader_charge_e": -0.21, "bader_charges_e": {"Al1": 1.98, "C2": -0.66, "C5": 0.03, "C9": -0.64, "C12": 0.03, "C16": -0.13, "C18": -0.07, "C20": -0.04, "C22": -0.43, "C24": -0.17}, "work_function_eV": {"clean": 4.31, "with_it": 4.31}, "largest_move_of_a_slab_atom_Å": 0.06, "wavenumbers_cm-1": "72i 22 39 43 55 65 76 78 87 89 109 130 145 160 205 225 243 290 340 498 566 583 593 601 630 708 728 747 808 819 833 872 884 889 914 933 973 983 990 998 1042 1050 1112 1122 1158 1200 1205 1237 1320 1348 1356 1362 1375 1390 1410 1433 1437 1443 1449 1450 2856 2867 2901 2915 2921 2950 2953 2965 2974 2986 3063 3086 3107 3114 3131", "structure_Å": "Al1 0.00 0.00 2.69; C2 -1.83 0.61 3.24; H3 -1.62 0.97 4.27; H4 -2.14 1.52 2.69; C5 -2.96 -0.41 3.27; H6 -2.70 -1.29 3.88; H7 -3.20 -0.79 2.26; H8 -3.90 0.00 3.68; C9 1.51 1.29 2.82; H10 1.39 2.01 1.99; H11 2.46 0.75 2.64; C12 1.55 2.02 4.17; H13 2.39 2.74 4.23; H14 0.62 2.60 4.34; H15 1.66 1.33 5.01; C16 1.20 -3.21 2.60; H17 1.23 -4.05 1.90; C18 2.28 -2.72 3.38; H19 3.32 -3.05 3.30; C20 1.80 -1.76 4.26; H21 2.39 -1.20 4.99; C22 0.39 -1.61 4.05; H23 -0.31 -1.24 4.81; C24 0.02 -2.54 3.00; H25 -0.99 -2.77 2.68; Al(s) 0.51 -1.11 0.06; Al(s) -1.59 0.59 0.02"}}, "notes": ["Whatever has over nine atoms other than H is in a wider cell than the rest. Each energy is taken against its own cell's clean slab.", "In RPBE the reactant lies above the free molecule at this structure, so that method's rates here mean little.", "No barrier was sought between the gas and its adsorbed state."], "run_times": ["a search for a fragment's poses with the learned potential PET-MAD (137 atoms): 1,310 s on 16 vCPUs (AMD EPYC).", "a search for a step's saddles with the learned potential PET-MAD, 2 runs (137 atoms): 3,175 to 4,406 s each on 16 vCPUs (AMD EPYC).", "rev-vdW-DF2 search for a saddle and its ends in our DFT code, with the learned potential PET-MAD choosing the steps, 3 runs (137 atoms): 230 to 7,385 s each on 16 vCPUs (AMD EPYC, Intel Xeon).", "rev-vdW-DF2 relaxation of a slab in our DFT code (112 atoms): 39 s on 16 vCPUs (AMD EPYC).", "rev-vdW-DF2 single point on a slab in our DFT code, with a search for lower electronic states, 3 runs (112 to 137 atoms): 21 to 241 s each on 16 vCPUs (AMD EPYC).", "r²SCAN+rVV10 single point on a slab in our DFT code, with a search for lower electronic states, 2 runs (112 to 137 atoms): 121 to 408 s each on 16 vCPUs (AMD EPYC, Intel Xeon).", "optB88-vdW single point on a slab in our DFT code, with a search for lower electronic states, 2 runs (112 to 137 atoms): 41 to 43 s each on 16 vCPUs (AMD EPYC).", "RPBE single point on a slab in our DFT code, with a search for lower electronic states, 2 runs (112 to 137 atoms): 27 to 37 s each on 16 vCPUs (AMD EPYC).", "searches for saddles and their ends with a learned potential, and not DFT (137 atoms): 34 s on one shared H100.", "rev-vdW-DF2 force constants of an adsorbate by finite differences in our DFT code, 5 runs (137 atoms): 851 to 2,549 s each on 16 vCPUs (AMD EPYC, Intel Xeon)."]}